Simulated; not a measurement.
{"formula": "C14H14MnN2O5S2", "space_group": "C2/c", "property": "refractive index and optical absorption", "method": {"name": "r²SCAN+rVV10 by independent particles, moved to HSE06's gap, without excitons, local fields, phonons or spin–orbit coupling", "program": "dft", "known_error": "We have no test on magnets, and in our tests on 54 other crystals with direct gaps over 1.2 eV, it missed the refractive index measured below the gap by 3% on average."}, "notes": ["In a magnet one shift for all transitions is crude, and those within an ion's own shell, which colour many such crystals, are missing. Local fields would lower the index and the absorption most for light polarised perpendicular to its layers. In our tests on four layered semiconductors, that index less the one within the layers was 0.2 to 0.6 too high, so a large birefringence may be half the real one, and a small one many times too small or of the wrong sign.", "The onsets share the error of HSE06's gap. In our tests on eight chalcogenides of divalent manganese, HSE06 missed the measured gap by 0.3 eV on average, and was about 1 eV too narrow in the one oxide.", "Coordinates of k are in the reciprocal axes of the conventional cell.", "The remaining notes are on the crystal's structure and ground state.", "Without a U, the gap in r²SCAN+rVV10 of a compound with moments on an open d shell can be several times too narrow.", "r²SCAN+rVV10 can choose the wrong magnetic order, or give one to a crystal that really has none."], "caution": "Some of these results are doubtful; see the notes after them.", "structure": {"cell": {"a": 15.68, "b": 6.307, "c": 15.436, "beta": 93.2}, "sites": [["N", "8f", 0.1342, 0.0135, 0.3078], ["H", "8f", 0.0159, 0.4724, 0.2039], ["H", "8f", 0.0323, 0.2094, 0.4733], ["H", "8f", 0.1365, 0.1146, 0.4982], ["H", "8f", 0.1277, 0.305, 0.837], ["H", "8f", 0.1547, 0.3298, 0.2838], ["H", "8f", 0.2086, 0.1482, 0.6321], ["H", "8f", 0.2341, 0.1844, 0.077], ["Mn", "4e", 0, 0.0274, 0.25], ["C", "8f", 0.0557, 0.1322, 0.6066], ["C", "8f", 0.0862, 0.2162, 0.5216], ["C", "8f", 0.1666, 0.8365, 0.3452], ["C", "8f", 0.1813, 0.1902, 0.3162], ["C", "8f", 0.2098, 0.4808, 0.5935], ["C", "8f", 0.2433, 0.1686, 0.8936], ["C", "8f", 0.2417, 0.2986, 0.6358], ["O", "4e", 0, 0.3764, 0.25], ["O", "8f", 0.0277, 0.257, 0.662], ["O", "8f", 0.0582, 0.0654, 0.1181], ["S", "8f", 0.1184, 0.4888, 0.5244]], "relaxed_in": "r²SCAN+rVV10", "starting_structure": "a measured one from the Crystallography Open Database"}, "values": {"refractive_index_at_long_wavelengths": 1.76, "electronic_permittivity": 3.1, "refractive_index_at_589_nm": 1.8, "refractive_index_at_589_nm_by_polarisation": {"at 31° from c": 1.6, "along b": 1.83, "at 34° from a": 1.95}, "birefringence_at_long_wavelengths": 0.308, "birefringence_at_589_nm": 0.351, "abbe_number": 28, "onset_of_direct_absorption_at_1_per_μm_eV": 3.62, "onset_above_band_gap_eV": 0.29, "onset_of_direct_absorption_at_10_per_μm_eV": 5.08, "direct_absorption_at_589_nm_per_μm": 0, "efficiency_of_an_ideal_solar_cell_0.5_μm_thick_by_direct_absorption_percent": 0.7}, "ground_state": {"method": "r²SCAN+rVV10", "program": "dft", "energy_above_hull_meV_per_atom": 196, "magnetic_order": "ferromagnetic", "kind_of_order_is_decided_in_this_method": false}, "notes_on_the_results": {"notes": ["Every transition is moved up by 1.60 eV, which makes the least direct gap 3.43 eV, as in HSE06. The band gap in HSE06 is 3.33 eV, and without a phonon or the flip of a spin nothing is absorbed between the two.", "The transition across r²SCAN+rVV10's least direct gap, at the zone-boundary point k = (1, 0, 0), is weak: its Kane energy 2|p|²/m is 0.01 eV, as a mean over polarisations. That is summed over the 2 transitions within about 0.03 eV of the lowest. The first transition at that point whose mean Kane energy is 1 eV or more lies 1.59 eV higher.", "Some polarisation reaches 1 per μm at 3.48 eV, but from 4.03 to 4.24 eV none does, and only at 4.98 eV do they all. The first polarisation lies nearly perpendicular to the bc plane and the last at 30° from c, 63° apart. In between, the strongest absorption falls back to 0.19 per μm, at 4.10 eV.", "Up to 10 eV, the mean ε₂, smoothed by 0.1 eV, has peaks of 4.8 at 5.3 eV, 2.5 at 7.0 eV and 2.3 at 8.7 eV.", "A weaker band lies below the main absorption, and the onset at 1 per μm may be either's.", "The remaining notes are on the crystal's structure and ground state.", "The magnetic order is undecided, since the lowest states are too close to rank with confidence.", "The gap depends on the order: in r²SCAN+rVV10 and on the same k-points, another state, with opposed spins and no net moment, has a gap that is 0.06 eV wider."]}, "run_times": {"this_property": ["HSE06 single point with band energies (76 atoms, 12 k-points, bands at 3 k-points, spin-polarised): 70 s on 32 vCPUs (AMD EPYC).", "r²SCAN+rVV10 single point with independent-particle optics (76 atoms, 48 k-points, 24-point k-mesh for the optics, 336 bands, k·p interpolation between the k-points, spin-polarised): 2.0 min on 16 vCPUs (AMD EPYC).", "r²SCAN+rVV10 single point with independent-particle optics (76 atoms, 48 k-points, 1 k-point for the optics, 108 empty bands, spin-polarised): 2.1 min on 16 vCPUs (AMD EPYC).", "Together these used 1.7 vCPU-hours."]}}